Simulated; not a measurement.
{"formula": "La4AgTe2Se", "space_group": "P2/m", "property": "orbital make-up of the electronic states", "method": {"name": "r²SCAN+rVV10, with Löwdin's projections of the states", "program": "our DFT code", "known_error": "In our tests on 61 crystals, our DFT code and VASP agreed within 0.05 eV on a centre and 1 point on a share nine times in ten, but another choice of orbitals often changes a share by 10 to 60% of itself, and typically moves a centre by 0.1 eV, or by 0.3 for an early metal's d and 0.7 for a metal's p."}, "notes": ["Our DFT code projects the states on free atoms' orbitals, made orthogonal by Löwdin's method, and our own script averages over energy, so counts and shares are approximate.", "The values leave out spin–orbit coupling."], "caution": "The crystal's structure or ground state is in some doubt; see the notes after the results.", "values": {"filled_shells": null, "shares_at_the_fermi_level_percent": null}, "structure": {"cell": {"a": 7.777, "b": 4.404, "c": 7.823, "beta": 109.14}, "sites": [["Ag", "1a", 0, 0, 0], ["La", "2m", 0.2614, 0, 0.7658], ["La", "2n", 0.2459, 0.5, 0.235], ["Te", "1f", 0, 0.5, 0.5], ["Te", "1g", 0.5, 0, 0.5], ["Se", "1e", 0.5, 0.5, 0]], "relaxed_in": "r²SCAN+rVV10", "starting_structure": "a calculated one from the Alexandria database"}, "ground_state": {"method": "r²SCAN+rVV10", "program": "our DFT code", "energy_above_hull_meV_per_atom": 43, "magnetic_order": "ferromagnetic", "kind_of_order_is_decided_in_this_method": false}, "notes_on_the_results": {"notes": ["A run for this analysis departs from the ground state's: a moment differs by 0.23 μB. So one of the two isn't converged, or they are in different states. For that reason its figures, which follow, don't count as the crystal's values. Filled states per atom, of the shells that this analysis covers, with their centre, and in brackets their mean energies around the 10% and the 90% mark: Ag 4d, 9.7 electrons at −5.33 eV (−5.44 to −5.17); La 5d, 2.2 electrons at −2.42 eV (−6.97 to −0.19); La 4f, 0.1 electrons at −2.30 eV (−4.68 to −0.11); Te 5s, 1.6 electrons at −11.98 eV (−12.13 to −11.85); Te 5p, 4.3 electrons at −3.72 eV (−4.65 to −2.97); Se 4p, 4.5 electrons at −4.20 eV (−4.82 to −3.36). Energies are from the Fermi level, and states are counted down to −12 eV, or −17 for La 5d, Te 5s, Te 5p and Se 4p. A shell may have gaps between its marks, and a little weight in a distant band can pull either one far out. The d shell of La is wide enough to take in part of its neighbours' states, so its count can be too high. The f shell of La is empty in the free atom, so what is counted in it is mixed in from other states, and depends much on the projection.", "A run for this analysis departs from the ground state's: a moment differs by 0.23 μB. So one of the two isn't converged, or they are in different states. For that reason its figures, which follow, don't count as the crystal's values. States at the Fermi level, per eV and per atom of each element: Ag 4d 0.042, La 5d 1.072, La 4f 0.131, Te 5s 0.008, Te 5p 0.110 and Se 4p 0.046. So the states there are 1% Ag 4d, 72% La 5d, 9% La 4f, 4% Te 5p, 1% Se 4p and 14% in other orbitals. The d shell of La is wide enough to take in part of its neighbours' states, so its share can be too high. The f shell of La is empty in the free atom, so its share depends much on the projection. All the states, of both spins, per eV and atom: 0.744 at the Fermi level. Below it they average 0.737 over 0.3 eV and 0.416 over 1.5 eV, and above it 0.642 and 1.159. Within 1.5 eV of the Fermi level, and averaged over about 0.1 eV, that density is highest (4.90) at the upper end of that range. Unaveraged, it is under 0.002, as in a gap or a very light band, from about −2.17 to −1.02 eV.", "The remaining notes are on the crystal's structure and ground state.", "DFT often gives a metal weak moments that the real one lacks, so this one's may not be real."]}, "run_times": {"this_property": ["Our DFT code, r²SCAN+rVV10 single point with density of states, 3 runs (8 atoms, 1,215-point k-mesh for the density of states, spin-polarised): from 72 s to 4.0 min (both of those: 200 k-points) on 16 vCPUs, summing to 7.4 min."]}}